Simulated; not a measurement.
{"series": "dissociative adsorption, as the site changes (reaction: B(CH₃)₃(g) → B(CH₃)₂* + CH₃*; crystal: 4H-SiC; face: (000-1) with bilayer steps; cover of the other sites: H)", "what_changes": "the site", "about": "These values are gathered from the members' own records, and the series may have further members that aren't given here. A pair of members is compared in the methods that have both. The methods disagree on it if two put it in opposite orders, each by more than any stated margin, and it's otherwise too close to tell if one is within that margin. Signs are counted likewise. A percentage is null where the mean size is within the margin. Agreement between methods doesn't show that they're right.", "quantities": [{"quantity": "the adsorption energy, in eV", "methods_and_checks": ["Plane-wave PAW DFT on slabs in the DFT code, with no zero-point terms. A learned potential proposed the structures, r²SCAN+rVV10 converged them, and any other method is a single point on those. This sort of step missed our check against measurements. Against 3 measured activation energies of hydrides' and HCl's sticking on Si(001) and Ge(001), with zero-point terms added and the lowest of our mechanisms for each, r²SCAN+rVV10 was off by 0.33 eV on average (98% of their mean size), and too low in each. On the same structures the error was 0.26 eV (77%) in HSE06-D3(BJ), 0.21 eV (62%) in rev-vdW-DF2, 0.19 eV (57%) in RPBE. An apparent activation energy of sticking is only a rough measure of the saddle's energy from the gas. RPBE has no dispersion term, so can put a state that dispersion binds, as it does a large adsorbed molecule, far too high. The methods' agreement is therefore also counted without it."], "members": [{"member": "at an atom of a step's edge and a top atom bonded to it (bare Si and bare C)", "r²SCAN+rVV10": -0.95, "HSE06-D3(BJ)": -1.09, "rev-vdW-DF2": -0.97, "RPBE": 0.02, "ωB97M-V": -1.07}, {"member": "at two neighbouring atoms of a step's edge (bare Si and bare Si)", "note": "Its own record lists a doubt. The program warned of one of its states in RPBE.", "r²SCAN+rVV10": -1.05, "HSE06-D3(BJ)": -1.31, "rev-vdW-DF2": -1.21, "RPBE": -0.05, "ωB97M-V": -1.46}], "agreement": {"margin": 0.03, "all methods but RPBE": {"on_each_member's_sign": {"agree": 2, "disagree": 0}, "on_each_pair's_order": {"agree": 1, "disagree": 0}}, "all methods": {"on_each_member's_sign": {"agree": 1, "disagree": 0, "too_close_to_tell": 1}, "on_each_pair's_order": {"agree": 1, "disagree": 0}}, "HSE06-D3(BJ) against r²SCAN+rVV10": {"on_each_member's_sign": {"agree": 2, "disagree": 0}, "on_each_pair's_order": {"agree": 1, "disagree": 0}, "mean_difference": -0.2, "mean_absolute_difference_as_percent_of_the_mean_size": 20.0, "mean_absolute_difference_in_changes_between_members_as_percent_of_their_mean_size": 120.0}, "rev-vdW-DF2 against r²SCAN+rVV10": {"on_each_member's_sign": {"agree": 2, "disagree": 0}, "on_each_pair's_order": {"agree": 1, "disagree": 0}, "mean_difference": -0.09, "mean_absolute_difference_as_percent_of_the_mean_size": 9.0, "mean_absolute_difference_in_changes_between_members_as_percent_of_their_mean_size": 140.0}, "ωB97M-V against r²SCAN+rVV10": {"on_each_member's_sign": {"agree": 2, "disagree": 0}, "on_each_pair's_order": {"agree": 1, "disagree": 0}, "mean_difference": -0.265, "mean_absolute_difference_as_percent_of_the_mean_size": 26.5, "mean_absolute_difference_in_changes_between_members_as_percent_of_their_mean_size": 290.0}, "RPBE against r²SCAN+rVV10": {"on_each_member's_sign": {"agree": 1, "disagree": 0, "too_close_to_tell": 1}, "on_each_pair's_order": {"agree": 1, "disagree": 0}, "mean_difference": 0.985, "mean_absolute_difference_as_percent_of_the_mean_size": 98.5, "mean_absolute_difference_in_changes_between_members_as_percent_of_their_mean_size": 30.0}}}, {"quantity": "the reaction energy, in eV", "methods_and_checks": ["Plane-wave PAW DFT on slabs in the DFT code, with no zero-point terms. A learned potential proposed the structures, r²SCAN+rVV10 converged them, and any other method is a single point on those. This sort of step missed our check against measurements. Against 3 measured activation energies of hydrides' and HCl's sticking on Si(001) and Ge(001), with zero-point terms added and the lowest of our mechanisms for each, r²SCAN+rVV10 was off by 0.33 eV on average (98% of their mean size), and too low in each. On the same structures the error was 0.26 eV (77%) in HSE06-D3(BJ), 0.21 eV (62%) in rev-vdW-DF2, 0.19 eV (57%) in RPBE. An apparent activation energy of sticking is only a rough measure of the saddle's energy from the gas. RPBE has no dispersion term, so can put a state that dispersion binds, as it does a large adsorbed molecule, far too high. The methods' agreement is therefore also counted without it."], "members": [{"member": "at an atom of a step's edge and a top atom bonded to it (bare Si and bare C)", "r²SCAN+rVV10": -2.86, "HSE06-D3(BJ)": -3.02, "rev-vdW-DF2": -2.71, "RPBE": -1.59, "ωB97M-V": -3.07}, {"member": "at an atom of a step's edge and the lower terrace's nearest (bare Si and bare C)", "r²SCAN+rVV10": -1.91, "HSE06-D3(BJ)": -2.27, "rev-vdW-DF2": -1.85, "RPBE": -0.34}, {"member": "at two neighbouring atoms of a step's edge (bare Si and bare Si)", "note": "Its own record lists a doubt. The program warned of one of its states in RPBE.", "r²SCAN+rVV10": -2.43, "HSE06-D3(BJ)": -2.7, "rev-vdW-DF2": -2.41, "RPBE": -1.25, "ωB97M-V": -2.97}], "agreement": {"margin": 0.03, "all methods but RPBE": {"on_each_member's_sign": {"agree": 3, "disagree": 0}, "on_each_pair's_order": {"agree": 3, "disagree": 0}}, "all methods": {"on_each_member's_sign": {"agree": 3, "disagree": 0}, "on_each_pair's_order": {"agree": 3, "disagree": 0}}, "HSE06-D3(BJ) against r²SCAN+rVV10": {"on_each_member's_sign": {"agree": 3, "disagree": 0}, "on_each_pair's_order": {"agree": 3, "disagree": 0}, "mean_difference": -0.263, "mean_absolute_difference_as_percent_of_the_mean_size": 11.0, "mean_absolute_difference_in_changes_between_members_as_percent_of_their_mean_size": 21.1}, "rev-vdW-DF2 against r²SCAN+rVV10": {"on_each_member's_sign": {"agree": 3, "disagree": 0}, "on_each_pair's_order": {"agree": 3, "disagree": 0}, "mean_difference": 0.0767, "mean_absolute_difference_as_percent_of_the_mean_size": 3.2, "mean_absolute_difference_in_changes_between_members_as_percent_of_their_mean_size": 13.7}, "ωB97M-V against r²SCAN+rVV10": {"on_each_member's_sign": {"agree": 2, "disagree": 0}, "on_each_pair's_order": {"agree": 1, "disagree": 0}, "mean_difference": -0.375, "mean_absolute_difference_as_percent_of_the_mean_size": 14.2, "mean_absolute_difference_in_changes_between_members_as_percent_of_their_mean_size": 76.7}, "RPBE against r²SCAN+rVV10": {"on_each_member's_sign": {"agree": 3, "disagree": 0}, "on_each_pair's_order": {"agree": 3, "disagree": 0}, "mean_difference": 1.34, "mean_absolute_difference_as_percent_of_the_mean_size": 55.8, "mean_absolute_difference_in_changes_between_members_as_percent_of_their_mean_size": 41.1}}}]}